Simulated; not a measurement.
{"formula": "LaAs3O9", "space_group": "C222_1", "property": "piezoelectric response", "method": {"name": "r²SCAN, from the Berry phases and stresses of strained cells, the Born charges and the vibrations at Γ, at 0 K", "program": "dft", "known_error": "In our tests of r²SCAN on three crystals like wurtzite, d₃₃ was 2 to 20% from the measured one, and a soft crystal's coefficients, or those whose electrons' and atoms' parts largely cancel, can be much further off."}, "notes": ["The coefficients are the independent ones of one domain, in Voigt's notation, with x along a and y in the plane of a and b. e is for a held strain, and d for a free crystal. Both change sign in the inverted crystal.", "The remaining notes are on the crystal's structure and ground state.", "The gap in r²SCAN is typically 20 to 30% too narrow, by our tests."], "caution": "Some of these results are doubtful; see the notes after them.", "structure": {"cell": {"a": 9.034, "b": 11.713, "c": 7.653}, "sites": [["La", "4a", 0.1201, 0, 0], ["As", "4a", 0.7478, 0, 0], ["As", "8c", 0.0188, 0.3241, 0.4561], ["O", "4b", 0, 0.3879, 0.25], ["O", "8c", 0.0097, 0.1868, 0.0471], ["O", "8c", 0.1339, 0.3874, 0.9391], ["O", "8c", 0.1485, 0.025, 0.6742], ["O", "8c", 0.1716, 0.3733, 0.5411]], "relaxed_in": "r²SCAN", "starting_structure": "a guess, made by putting other elements into another crystal's structure, and relaxing or resizing it with learned potentials"}, "values": {"largest_longitudinal_e_C_per_m2": null, "largest_longitudinal_d_pC_per_N": null, "largest_shear_d_pC_per_N": null, "size_of_hydrostatic_d_pC_per_N": null, "largest_longitudinal_g_mV_m_per_N": null, "largest_thickness_coupling_k2_percent": null, "largest_shear_thickness_coupling_k2_percent": null, "largest_clamped_film_e31f_C_per_m2": null, "largest_harvesting_figure_GPa": null, "e_C_per_m2": null, "d_pC_per_N": null}, "ground_state": {"method": "r²SCAN", "program": "dft", "energy_above_hull_meV_per_atom": 31, "magnetic_order": "none"}, "notes_on_the_results": {"notes": ["No reliable coefficients were found. With the atoms free, the lowest eigenvalue of the elastic constants, which counts a shear's constant twice, is −175.9 GPa. That rests on the vibration at 12 cm⁻¹, a small error in which would change it greatly, so the calculation can't tell whether the crystal is mechanically stable. The lowest eigenvalue belongs to the strain ε₅, with x along a and y in the plane of a and b. What the strained cells gave in r²SCAN follows. Those numbers are for a cell that is held in this shape, and don't count as results. Elastic constants, with the atoms free and no field: C₁₁ = 132, C₁₂ = 57.6, C₁₃ = 24.7, C₂₂ = 113, C₂₃ = 16.1, C₃₃ = 101, C₄₄ = 11.1, C₅₅ = −88.0 and C₆₆ = 6.4 GPa. Piezoelectric stress coefficients, with x along a and y in the plane of a and b: e₁₄ = −0.01, e₂₅ = −1.37 and e₃₆ = 0.13 C/m².", "The lowest vibration at Γ, at 12 cm⁻¹, is too near zero to tell whether the crystal would distort.", "The remaining notes are on the crystal's structure and ground state.", "Learned potentials relaxed some other structures of this formula and put them higher, and DFT didn't calculate them, so one may still be lower."]}, "run_times": {"this_property": ["r²SCAN DFPT Γ-point phonons, permittivity and Born charges with their ground state (26 atoms, 3×3×3 k-mesh, further k-points of its own for the field's response): 60 s on 16 vCPUs (AMD EPYC).", "r²SCAN single point with Berry-phase polarisation (26 atoms, 4×4×4 k-mesh): 58 s on 4 vCPUs (Intel Xeon).", "r²SCAN single point with Berry-phase polarisation, 6 runs (26 atoms, 4×4×4 k-mesh): 10 to 14 s each on 16 vCPUs (AMD EPYC), summing to 69 s.", "Together these used 38 vCPU-minutes."]}}